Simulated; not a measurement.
{"formula": "V12Sn3Sb", "space_group": "Pmmm", "property": "Bader charges", "method": {"name": "r²SCAN, with Bader's analysis of the density", "program": "our DFT code", "known_error": "In our tests on over 100 crystals, our DFT code's and VASP's mean charges of an element differed by 0.01 e in the median, and by about 0.3 e at most, in perchlorates, where our DFT code's match a calculation with all the electrons."}, "notes": ["A Bader charge is not an oxidation state: in a salt it's usually smaller, and in an alloy it also counts how the atoms share the space.", "Our own script averages the atoms' charges, and gives any maximum of the density on a bond between two like atoms of a non-metal or metalloid to those atoms.", "Electrons between the atoms, as in an electride, count as an atom's unless the density has a maximum there.", "The values leave out spin–orbit coupling.", "The remaining notes are on the crystal's structure and ground state.", "r²SCAN can give a metal moments that are too large, or that the real one lacks, and can choose the wrong order."], "caution": "The crystal's structure or ground state is in some doubt; see the notes after the results.", "structure": {"cell": {"a": 4.971, "b": 4.98, "c": 9.972}, "sites": [["V", "2m", 0, 0.2481, 0], ["V", "2n", 0, 0.2538, 0.5], ["V", "2s", 0.5, 0, 0.1245], ["V", "2s", 0.5, 0, 0.3768], ["V", "4x", 0.2502, 0.5, 0.2534], ["Sn", "1f", 0.5, 0.5, 0], ["Sn", "2q", 0, 0, 0.2522], ["Sb", "1h", 0.5, 0.5, 0.5]], "relaxed_in": "r²SCAN", "starting_structure": "a calculated one, made by putting other elements into a structure from the Materials Project or the Crystallography Open Database and relaxing it with the learned potential PET-OMat"}, "values": {"mean_charges_e": {"V": 0.43, "Sn": -1.25, "Sb": -1.38}, "mean_basin_volumes_Å3": {"V": 13.0, "Sn": 22.7, "Sb": 23.2}}, "ground_state": {"method": "r²SCAN", "program": "our DFT code", "energy_above_hull_meV_per_atom": 16, "magnetic_order": "antiferromagnetic"}, "notes_on_the_results": {"notes": ["The remaining notes are on the crystal's structure and ground state.", "In its magnetic order, a distortion shifts atoms by up to 0.05 Å, which is averaged out in the structure that is given."]}, "run_times": {"this_property": ["Our DFT code, r²SCAN single point with Bader charges (16 atoms, 360 k-points, spin-polarised): 7.2 min on 16 vCPUs (AMD EPYC)."]}}